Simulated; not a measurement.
{"formula": "ZnSnP2", "space_group": "I-42d", "property": "the elastic constants, and the bulk, shear and Young's moduli", "method": {"name": "small strains, starting from the crystal as relaxed in PBE", "program": "our DFT code", "run_in": "PBE", "as_run": ["Our DFT code strained the relaxed crystal, in PBE."], "in_general": "The cell is strained slightly along each independent direction, its atoms are relaxed, and the elastic constants are read from the stresses, in the ground state's own method and magnetic order. The moduli are Hill's means for a dense polycrystal at 0 K. They say how a perfect crystal gives at first, and nothing of when it yields or breaks. Our DFT code, VASP or ABINIT gives the forces and stresses, and our own scripts fit the constants to them. Outside our DFT code they also relax the atoms, and they correct VASP's stress for its cutoff."}, "notes": ["Our DFT code strained the relaxed crystal, in PBE."], "structure": {"cell": {"a": 5.702, "c": 11.433}, "sites": [["Zn", "4a", 0, 0, 0], ["Sn", "4b", 0, 0, 0.5], ["P", "8d", 0.2278, 0.25, 0.125]], "relaxed_in": "PBE", "starting_structure": "a calculated one from the Materials Project"}, "values": {"bulk_modulus_in_GPa": 65, "shear_modulus_in_GPa": 39, "Young's_modulus_in_GPa": 97}, "notes_on_the_results": {"notes": ["Elastic constants in GPa (atoms relaxed under strains of about 1%, x along a and y in the plane of a and b): C₁₁ = 99.1, C₁₂ = 47.3, C₁₃ = 47.4, C₃₃ = 102, C₄₄ = 50.8, C₆₆ = 50.5.", "A polycrystal, by Hill's mean: bulk modulus 64.9 GPa, shear modulus 38.9 GPa, Young's modulus 97.3 GPa, Poisson's ratio 0.25."]}, "run_times": {"this_calculation": ["Our DFT code, PBE relaxation in a fixed cell for the elastic constants, 2 runs (8 atoms, 288 k-points, 5 steps): 15 to 25 s each on 16 vCPUs.", "Our DFT code, PBE relaxation in a fixed cell for the elastic constants, 2 runs (8 atoms, 288 k-points, 6 steps): 50 to 52 s each on 4 vCPUs (AMD EPYC).", "Together these used 17 vCPU-minutes."]}}